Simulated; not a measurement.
{"formula": "CuNbN2", "space_group": "R-3m", "property": "Seebeck coefficient against doping and temperature", "of": {"carriers": "electrons"}, "method": {"name": "Boltzmann equation at a constant relaxation time, on r²SCAN's bands with spin–orbit coupling", "program": "The DFT code and BoltzTraP2 26.3.1", "known_error": "In our tests on 18 doped crystals with gaps under 1 eV in r²SCAN, it missed 76 measured coefficients by 24 μV/K in the median, and nine in ten by under 100."}, "notes": ["BoltzTraP2 interpolated the bands from 225 k-points that symmetry leaves distinct, and misses further points near the edges by about 1 meV.", "Each mass is that of one parabolic band with as many electrons and the same conductivity or Seebeck coefficient. Those are of the electrons alone, and count the undoped crystal's own among them.", "The values without an axis are for grains of all orientations side by side.", "While one sign of carrier conducts, the coefficient depends on how the relaxation time changes with energy, and not on its length. The second set of values has scattering in proportion to the density of states, which in doped crystals missed measurements by more, nearly always falling short, and sometimes had the wrong sign.", "Doping only moves the Fermi level in the static crystal's bands, which is crude at 10²¹ per cm³. Phonon drag and polarons are left out, and whether the crystal can be so doped or so heated isn't calculated."], "caution": "Some of these results are doubtful; see the notes after them.", "structure": {"cell": {"a": 3.145, "c": 17.35}, "sites": [["Cu", "3a", 0, 0, 0], ["Nb", "3b", 0, 0, 0.5], ["N", "6c", 0, 0, 0.1058]], "relaxed_in": "r²SCAN", "starting_structure": "a calculated one from the Materials Cloud three-dimensional crystals database, as copied in the data set Massive Atomic Diversity"}, "values": {"net_doping_per_cm3": [1e+18, 1e+19, 1e+20, 1e+21], "seebeck_coefficient_microvolt_per_K": {"300 K": [-482, -287, -123, -49], "600 K": [-324, -394, -217, -96], "900 K": [-58, -262, -283, -139]}, "seebeck_coefficient_with_scattering_by_density_of_states_microvolt_per_K": {"300 K": [-418, -226, -67, -15], "600 K": [27, -298, -133, -27], "900 K": [137, -18, -177, -49]}, "seebeck_coefficient_by_axis_microvolt_per_K": {"a": {"300 K": [-482, -288, -123, -50], "600 K": [-299, -394, -218, -99], "900 K": [-49, -256, -286, -145]}, "c": {"300 K": [-481, -286, -122, -48], "600 K": [-386, -393, -214, -89], "900 K": [-82, -277, -275, -126]}}, "conductivity_over_relaxation_time_1e18_per_ohm_m_s": {"300 K": [0.079, 0.78, 7.1, 49], "600 K": [0.11, 0.67, 6.2, 47], "900 K": [0.73, 0.92, 5.5, 44]}, "conductivity_over_relaxation_time_by_axis_1e18_per_ohm_m_s": {"a": {"300 K": [0.083, 0.82, 7.5, 53], "600 K": [0.12, 0.7, 6.6, 51], "900 K": [0.8, 0.99, 5.8, 48]}, "c": {"300 K": [0.072, 0.71, 6.4, 43], "600 K": [0.092, 0.59, 5.5, 41], "900 K": [0.59, 0.78, 4.7, 37]}}, "undoped_seebeck_coefficient_microvolt_per_K": {"300 K": -3, "600 K": -10, "900 K": -27}, "undoped_seebeck_coefficient_with_scattering_by_density_of_states_microvolt_per_K": {"300 K": 511, "600 K": 256, "900 K": 151}, "undoped_seebeck_coefficient_by_axis_microvolt_per_K": {"a": {"300 K": 69, "600 K": 24, "900 K": -19}, "c": {"300 K": -238, "600 K": -112, "900 K": -50}}, "undoped_conductivity_over_relaxation_time_1e18_per_ohm_m_s": {"300 K": 0.00051, "600 K": 0.091, "900 K": 0.73}, "undoped_conductivity_over_relaxation_time_by_axis_1e18_per_ohm_m_s": {"a": {"300 K": 0.00059, "600 K": 0.1, "900 K": 0.8}, "c": {"300 K": 0.00036, "600 K": 0.067, "900 K": 0.58}}, "undoped_carriers_of_each_sign_per_cm3": {"300 K": 3000000000000000.0, "600 K": 6.3e+17, "900 K": 6.5e+18}, "fermi_level_above_the_conduction_band_bottom_eV": {"300 K": [-0.08, -0.02, 0.07, 0.26], "600 K": [-0.21, -0.1, 0.03, 0.24], "900 K": [-0.25, -0.2, -0.03, 0.21]}, "conductivity_mass_in_electron_masses": {"300 K": [0.36, 0.36, 0.4, 0.57], "600 K": [0.42, 0.43, 0.45, 0.6], "900 K": [0.5, 0.5, 0.52, 0.64]}, "seebeck_mass_in_electron_masses": {"300 K": [0.91, 0.92, 1.0, 1.7], "600 K": [1.1, 1.1, 1.2, 1.7], "900 K": [1.4, 1.4, 1.4, 1.8]}, "highest_power_factor_over_relaxation_time_1e10_W_per_m_K2_s": {"300 K": 12, "600 K": 44, "900 K": 86}, "doping_at_that_power_factor_per_cm3": {"300 K": 7e+20, "600 K": 1e+21, "900 K": 1e+21}, "seebeck_coefficient_at_that_power_factor_microvolt_per_K": {"300 K": -57, "600 K": -96, "900 K": -139}, "with_a_coefficient_of_at_least_100_microvolt_per_K": {"highest_power_factor_over_relaxation_time_1e10_W_per_m_K2_s": {"300 K": 11, "600 K": 43}, "doping_at_that_power_factor_per_cm3": {"300 K": 2e+20, "600 K": 9e+20}, "seebeck_coefficient_at_that_power_factor_microvolt_per_K": {"300 K": -102, "600 K": -100}}, "gap_of_these_bands_eV": 0.42}, "ground_state": {"method": "r²SCAN", "program": "dft", "energy_above_hull_meV_per_atom": 137, "magnetic_order": "none"}, "notes_on_the_results": {"notes": ["The undoped crystal's own electrons and holes change the coefficient by 10 μV/K or more up to 10¹⁸ per cm³ at 600 K and up to 10¹⁹ at 900 K, and the second set's often at heavier doping and lower temperature too. Those values hang on the gap, and on giving electrons and holes the same relaxation time. r²SCAN usually makes a gap too narrow. HSE06 gives these bands a gap of 1.12 eV.", "The bands have a gap of 0.42 eV, against a gap of 0.46 eV without spin–orbit coupling.", "Within 0.3 eV of their bottom, the conduction bands have minima at the zone-boundary point k = (0.5, 0, 0.5) (3 valleys). Here k is in the reciprocal axes of the conventional cell. Valleys with a barrier of under 15 meV between them count as one.", "The undoped values hang on the gap, and the coefficient above all on the assumption that electrons and holes have the same relaxation time. At 300, 600 and 900 K the two sets disagree even in its sign, so the bands alone don't settle it. At 300 K they hold only for a perfect crystal, since a real one's defects can outnumber so few carriers.", "The highest power factor is sought among the dopings of 10¹⁷ to 10²¹ per cm³ that give the coefficient the carriers' own sign, and leave the Fermi level within 0.5 eV of the gap. At 600 and 900 K it is still rising at one of those limits. At 300 and 600 K its coefficient is under 100 μV/K in size, so the carriers' own conduction of heat would leave a poor thermoelectric.", "The remaining notes are on the crystal's structure and ground state.", "In r²SCAN, a gap as narrow as this crystal's is often half the real one, or less."]}, "run_times": {"this_property": ["r²SCAN+SOC single point with band energies, 3 runs (4 atoms, 400 k-points): from 9 s (bands at 98 k-points) to 14 s (bands at 115 k-points) on 4 vCPUs, summing to 32 s.", "BoltzTraP2, band interpolation and Boltzmann transport (4 atoms, 6 bands, 225 irreducible k-points): 9 s on 4 vCPUs (Intel Xeon).", "BoltzTraP2, band interpolation and search for valleys (4 atoms, 6 bands, 225 irreducible k-points): 6 s on 4 vCPUs (Intel Xeon).", "Together these used 3.1 vCPU-minutes."]}}